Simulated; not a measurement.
{"formula": "CeNH", "space_group": "F-43m", "property": "effective masses", "method": {"name": "r²SCAN without spin–orbit coupling or phonons, as the bare bands' conductivity masses, averaged over each edge's carriers at 300 K", "program": "The DFT code and BoltzTraP2 26.3.1"}, "notes": ["The distance to the next band is the least at one k-point, among the states within 0.1 eV of the edge.", "Values are capped at 50 mₑ. A heavier mass is only rough, and the interpolation's noise can make it far too light.", "Coordinates of k are in the reciprocal axes of the conventional cell.", "The remaining notes are on the crystal's structure and ground state.", "The gap in r²SCAN is typically 20 to 30% too narrow, by our tests."], "caution": "Some of these results are doubtful; see the notes after them.", "structure": {"cell": {"a": 5.422}, "sites": [["Ce", "4a", 0, 0, 0], ["N", "4c", 0.25, 0.25, 0.25], ["H", "4d", 0.75, 0.75, 0.75]], "relaxed_in": "r²SCAN", "starting_structure": "a calculated one from the Alexandria database"}, "values": {"electron_mass_mₑ": "over 50", "electron_density_of_states_mass_mₑ": "over 50", "conduction_bottom_at": "L", "distance_to_the_next_conduction_band_eV": 0.0, "hole_mass_mₑ": 1.1, "hole_density_of_states_mass_mₑ": 5.7, "effective_density_of_valence_states_at_300_K_per_cm3": 3.4e+20, "valence_top_at": "W", "distance_to_the_next_valence_band_eV": 0.0}, "ground_state": {"method": "r²SCAN", "program": "dft", "energy_above_hull_meV_per_atom": 0, "magnetic_order": "none"}, "notes_on_the_results": {"notes": ["Electrons, whose edge lies at L: 72 mₑ in all directions. Their density-of-states mass, with all bands and valleys, is 72 mₑ. At the edge's own wavevector, the next band lies 0.16 eV higher. Among the states within 0.1 eV of the edge, that vertical distance falls to zero.", "HSE06 puts the conduction bottom at X, so the electrons' masses may differ from these.", "HSE06 puts the valence top near k = (0.4, 0.4, 0.4), so the holes' masses may differ from these.", "The conduction band may be cerium's 4f, which r²SCAN misplaces."], "on_the_method": {"known_error": "We have no test on bands as narrow as its electrons', whose masses depend strongly on the functional, and whose real carriers often hop as small polarons."}}, "run_times": {"this_property": ["r²SCAN single point with band energies, 5 runs (3 atoms, 6×6×6 k-mesh): from 4 s (bands at 56 k-points) to 8 s (bands at 320 k-points) on 4 vCPUs (Intel Xeon), summing to 33 s.", "BoltzTraP2, band interpolation and Boltzmann transport (3 atoms, 8 bands, 482 irreducible k-points): 16 s on 4 vCPUs (AMD EPYC).", "Together these used 3.3 vCPU-minutes."]}}